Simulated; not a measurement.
{"reaction": "NbCl4(NMe2) → NbCl4 + NMe2", "what": "Loss of NMe2 from tetrachloro(dimethylamido)niobium as a radical, in the gas", "ligands": {"NMe2": "dimethylamido"}, "about": "Each species is calculated as one uncharged molecule in vacuum, in its lowest form found, whatever its form in a real solid, liquid or vapour. Molecules are chosen to fill series, and some have never been made.", "series": ["Loss of NMe2 from MCl4(NMe2) as a radical, in the gas", "Loss of X from NbCl4X as a radical, in the gas", "Loss of NMe2 from Nb(NMe2)Z4 as a radical, in the gas"], "method": {"program": "The DFT code, in Gaussian basis sets, with all electrons and scalar relativity (X2C).", "structures": "Shapes, conformers and spins were searched with the learned potential OrbMol-v2. The lowest few of each spin were then relaxed in PBE0-D3(BJ), which also gave the harmonic vibrations. That used x2c-TZVPPall on C and H, and the energies' basis on other atoms.", "energies": "Single points on those structures, each with a search for lower electronic states, in x2c-TZVPPall (quadruple zeta from K on) with added diffuse functions, and with no counterpoise correction. Open shells are unrestricted, and so is a singlet where that lowers it. Each species has the spin that is lowest in ωB97M-V, which is the main method. ωB97M(2) is a double hybrid. Its second-order term can fail badly for a partly filled d shell, above all in the first row.", "CCSD(T)": "On restricted Hartree–Fock orbitals, in x2c-TZVPPall, plus MP2's change on going to x2c-QZVPPall with added diffuse functions. Hf to Hg instead have cc-pwCVTZ-PP and cc-pwCVQZ-PP, with core potentials. The valence is correlated, with any shells just under it, and the rest is frozen. It isn't extrapolated to a complete basis.", "thermal_terms": "An ideal gas at 1 bar, of rigid rotors with PBE0-D3(BJ)'s unscaled harmonic vibrations. The entropy of modes under about 100 cm⁻¹ is damped by Grimme's formula. Only one conformer counts, so entropies and free energies of floppy molecules are rough. All the methods share these terms, and the spin–orbit shift.", "charges_and_bond_orders": "Intrinsic charges and spin populations come from the DFT code's own form of intrinsic atomic orbitals, and bond orders are Wiberg–Mayer indices in similar orbitals.", "spin_orbit_coupling": "Its shift is that of self-consistent two-component PBE0, in a triple-zeta basis with spin–orbit core potentials on heavy atoms. A light degenerate radical has its first-order lowering instead, and a free F, Cl or Br atom has its hydride's shift plus that lowering (an atom's from the DFT code's built-in PBE atom)."}, "check_against_measurements": "This reaction counts as unchecked, as the check had too few cases like it. On 30 measured transition metals' bond enthalpies (nearly all to F, Cl or methyl, and none of them to Zr or Hf), ωB97M-V is off by a mean of 18 kJ/mol (4.8%), and passes the marks that were set beforehand.", "check_of_the_search": "Of 139 random reactions that were searched again, with 2.5 times the effort and other random starts, 0 of 263 species and 2 of 32 saddles came out over 4 kJ/mol lower. The largest fall in a barrier was 41 kJ/mol (13%). The reaction enthalpies moved by a mean of 0.1 kJ/mol (0.04%). That leaves out 1 whose repeat hadn't ended.", "products_less_reactants": {"enthalpy_at_298_K_kJ_per_mol": {"ωB97M-V": 229.6, "PBE0-D3(BJ)": 234.0, "r²SCAN-D4": 239.8, "ωB97M(2)": 255.3, "CCSD(T)": 254.6}, "agreement": "The 5 values agree on its sign. They span 26 kJ/mol, or 11% of ωB97M-V's.", "its_parts_kJ_per_mol": {"ωB97M-V electronic energy": 241.8, "spin–orbit shift": -0.2, "PBE0-D3(BJ) zero-point energy": -13.6, "heating to 298 K": 1.7}, "PBE0-D3(BJ)_entropy_at_298_K_J_per_mol_K": 186, "ωB97M-V_Gibbs_energy_at_1_bar_kJ_per_mol": {"298 K": 174, "500 K": 136, "700 K": 100}, "D3(BJ)_dispersion's_part_of_PBE0's_value_kJ_per_mol": 21.4}, "the_broken_bond_in_PBE0-D3(BJ)": {"ligand": "NMe2", "distances_Å": {"Nb–N": 1.894}, "bond_order": 1.25, "relaxed_force_constant_N_per_m": 414, "ligand's_intrinsic_charge_e": 0.03, "ligand's_Bader_charge_e": -0.23, "electronic_energy_to_part_the_unrelaxed_fragments_kJ_per_mol": 377, "their_relaxation_afterwards_kJ_per_mol": {"the rest": -126, "the ligand": -5}}, "ceilings_on_the_rate": {"method": "A rough ceiling, as no path was searched: the equilibrium constant, times the rate at which the two products would rejoin if every collision of hard spheres 5 Å across did so, and at most kT/h. A barrier to rejoining, a change of spin or the need to line up makes the real rate lower, perhaps by powers of ten. It's the forward rate alone, in the high-pressure limit, so a small molecule at a reactor's pressure can be far slower, and a surface far faster. The rates aren't checked against measurements, and an error of 10 kJ/mol changes one 8-fold at 300 °C. The methods share their entropies, whose error can be tenfold too, and isn't in the spread.", "200 °C": {"log10_of_the_rate_per_s": {"ωB97M-V": -5.8, "PBE0-D3(BJ)": -6.3, "r²SCAN-D4": -6.9, "ωB97M(2)": -8.6, "CCSD(T)": -8.6}, "spread_across_methods_in_powers_of_ten": 2.8, "in_ωB97M-V": {"set_by": "the products' parting", "ΔH_kJ_per_mol": 228, "log10_of_the_prefactor_of_exp(−ΔH/RT)_per_s": 19.3}}, "300 °C": {"log10_of_the_rate_per_s": {"ωB97M-V": -1.5, "PBE0-D3(BJ)": -1.9, "r²SCAN-D4": -2.4, "ωB97M(2)": -3.8, "CCSD(T)": -3.7}, "spread_across_methods_in_powers_of_ten": 2.3, "in_ωB97M-V": {"set_by": "the products' parting", "ΔH_kJ_per_mol": 227, "log10_of_the_prefactor_of_exp(−ΔH/RT)_per_s": 19.2}}, "400 °C": {"log10_of_the_rate_per_s": {"ωB97M-V": 1.6, "PBE0-D3(BJ)": 1.2, "r²SCAN-D4": 0.8, "ωB97M(2)": -0.4, "CCSD(T)": -0.4}, "spread_across_methods_in_powers_of_ten": 2.0, "in_ωB97M-V": {"set_by": "the products' parting", "ΔH_kJ_per_mol": 225, "log10_of_the_prefactor_of_exp(−ΔH/RT)_per_s": 19.1}}}, "species": [{"species": "NbCl4(NMe2)", "name": "tetrachloro(dimethylamido)niobium", "formula": "C2H6Cl4NNb", "spin": "singlet", "starts_relaxed": {"by the learned potential": 24, "by DFT, until clearly higher": 1}, "in_PBE0-D3(BJ)": {"bonds_to_the_centre": [{"ligand": "Cl", "count": 2, "distances_Å": {"Nb–Cl": 2.347}, "bond_order": 0.84, "relaxed_force_constant_N_per_m": 183, "ligand's_intrinsic_charge_e": -0.38}, {"ligand": "Cl", "count": 2, "distances_Å": {"Nb–Cl": 2.298}, "bond_order": 0.98, "relaxed_force_constant_N_per_m": 208, "ligand's_intrinsic_charge_e": -0.3}, {"ligand": "NMe2", "count": 1, "distances_Å": {"Nb–N": 1.894}, "bond_order": 1.25, "relaxed_force_constant_N_per_m": 414, "ligand's_intrinsic_charge_e": 0.03}], "angles_degrees": {"Cl–Nb–Cl": [88, 89, 132, 172], "Cl–Nb–N": [94, 114]}, "centre's_charge_e": {"intrinsic": 1.34, "Bader": 2.45}, "dipole_moment_D": 4.86, "highest_filled_level_eV": -7.98, "orbital_gap_eV": 4.44, "zero_point_energy_kJ_per_mol": 229.4, "entropy_at_298_K_J_per_mol_K": 471, "strongest_harmonic_infrared_bands_[cm⁻¹,km/mol]": [[382, 270], [425, 146], [603, 36], [984, 116], [3026, 52]], "atoms_Å": "Nb 0.000 0.000 0.000; Cl 0.969 2.091 -0.443; Cl -0.674 -2.191 0.506; Cl 0.589 0.234 2.209; Cl 1.133 -0.809 -1.827; C -2.108 1.193 -1.657; N -1.757 0.589 -0.390; C -2.843 0.468 0.560; H -1.261 1.180 -2.342; H -2.937 0.644 -2.114; H -2.406 2.235 -1.501; H -3.298 1.447 0.733; H -3.599 -0.220 0.169; H -2.485 0.076 1.510"}}, {"species": "NbCl4", "name": "niobium tetrachloride", "formula": "Cl4Nb", "spin": "doublet", "⟨S²⟩_in_ωB97M-V": 0.753, "starts_relaxed": {"by the learned potential": 16, "by DFT, until clearly higher": 5}, "in_PBE0-D3(BJ)": {"bonds_to_the_centre": [{"ligand": "Cl", "count": 4, "distances_Å": {"Nb–Cl": 2.266}, "bond_order": 1.05, "relaxed_force_constant_N_per_m": 267, "ligand's_intrinsic_charge_e": -0.29}], "angles_degrees": {"Cl–Nb–Cl": [106, 118]}, "centre's_charge_e": {"intrinsic": 1.18, "Bader": 2.12}, "centre's_intrinsic_spin_population": 0.91, "dipole_moment_D": 0.0, "highest_filled_level_eV": -6.36, "orbital_gap_eV": 2.58, "zero_point_energy_kJ_per_mol": 13.0, "entropy_at_298_K_J_per_mol_K": 378, "strongest_harmonic_infrared_bands_[cm⁻¹,km/mol]": [[109, 4], [415, 103], [442, 233]], "atoms_Å": "Nb 0.000 0.000 0.000; Cl 0.593 -2.025 -0.827; Cl -2.192 0.345 0.462; Cl 0.523 1.496 -1.620; Cl 1.076 0.185 1.986"}}, {"species": "NMe2", "name": "dimethylaminyl radical", "formula": "C2H6N", "smiles": "C[N]C", "spin": "doublet", "⟨S²⟩_in_ωB97M-V": 0.754}], "run_times": ["search over shapes, conformers and spins, with the learned potential OrbMol-v2, 3 runs (5 to 14 atoms): 11 to 82 s each on 4 vCPUs (AMD EPYC).", "PBE0-D3(BJ) relaxations and vibrations, in the DFT code (14 atoms): 351 s on 8 vCPUs (AMD EPYC).", "single points in four functionals, with PBE0's charges and bond orders, in the DFT code (14 atoms): 182 s on 8 vCPUs (AMD EPYC).", "PBE0-D3(BJ) relaxations and vibrations, in the DFT code, 2 runs (5 to 9 atoms): 16 to 1,064 s each on 4 vCPUs (AMD EPYC).", "single points in four functionals, with PBE0's charges and bond orders, in the DFT code, 2 runs (5 to 9 atoms): 31 to 100 s each on 4 vCPUs (AMD EPYC).", "PBE0 single points without and with spin–orbit coupling, in the DFT code (14 atoms): 27 s on 8 vCPUs (AMD EPYC).", "CCSD(T) in a triple-zeta basis, and MP2 in a quadruple-zeta one, in the DFT code (14 atoms): 477 s on 16 vCPUs (AMD EPYC).", "PBE0 single points without and with spin–orbit coupling, in the DFT code, 2 runs (5 to 9 atoms): 23 to 57 s each on 4 vCPUs (AMD EPYC).", "CCSD(T) in a triple-zeta basis, and MP2 in a quadruple-zeta one, in the DFT code, 2 runs (5 to 9 atoms): 28 to 465 s each on 8 vCPUs (AMD EPYC).", "PBE0-D3(BJ) single points of the two unrelaxed fragments, in the DFT code (5 atoms): 17 s on 4 vCPUs (AMD EPYC)."]}